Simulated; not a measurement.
{"material": "amorphous SiO₂/largely crystalline HfO₂ with an oxide layer of Sm", "family": "dipole layers between amorphous silica and largely crystalline hafnia", "design": {"dopant": "Sm", "codopant": null, "share": 50}, "added_cations_1e14_per_cm2": {"Sm": 7.26}, "method": "Learned potentials made this structure. NEP89 quenched the two films, and PET-MAD relaxed them, and then, with every mass set to 25 u, melted the middle of the stack at 5000 K, held it at 3200 K for 4.5 ps, cooled it to 1400 K in 9 ps and then to 100 K, and relaxed it. r²SCAN in our DFT code at 500 eV (PAW, Γ point, dipole correction) then relaxed it for up to 12 steps, towards 0.12 eV/Å. Atoms tagged 0 stayed where the potentials put them, and those tagged 2 moved as one body. The undoped stacks' and crystalline oxides' values were calculated beforehand in our DFT code, with the same PAW files. A threshold shift is the vacuum step of a blank, which is the same stack with a layer of HfO₂, less this stack's. The learned potential is poor for open 4f shells, so it melted Y in place of Sm, and only the DFT relaxation tells the two apart. There Sm is trivalent, with its 4f electrons held in the core, so their levels are left out of the gap.", "check_against_measurements": "This method missed its check: for six elements, differences between mean shifts were 0.32 V off, where 0.25 was allowed and predicting no change gives 0.44. That supports a large change's direction, and not its size. The other quantities are unchecked. No measured shift was compared for Sm.", "limits": "There is no silicon channel, gate metal or fixed charge, and the layer was put at the interface by hand. The potentials have no explicit long-range electrostatics. PET-MAD's energies favour large dipoles more than r²SCAN's do, so it probably exaggerates differences between layers. The slab's free faces can set its gap. The melt's height is fixed by an assumed volume for each oxide, which the added thickness mostly repeats.", "note": "This is one small glass. Its step scatters from glass to glass by 0.6 to 1.2 V, depending on the layer, so only the mean of many is a prediction. A state's shares are as our DFT code divides it among the atoms, and another division would give other shares.", "caution": "Some of these results are doubtful; see the notes after them.", "zero_of_the_shifts": "The blank only adds HfO₂ to HfO₂, which should shift nothing, yet its vacuum step lies 0.26 ± 0.05 V from that of the stack with no layer, for an unknown cause. So the zero of these shifts is unsure by about that much, and those from the blank were mostly more negative than the measured ones.", "threshold_shift_of_all_cells_V": {"mean": -0.612, "standard_error": 0.08, "cells": 127, "mean_from_the_stack_with_no_layer": -0.344}, "r2SCAN": {"vacuum_step_hafnia_less_silica_eV": -1.232, "slab_gap_eV": 4.222, "highest_filled_state_shares": {"O": 0.95, "Si": 0.0, "Hf": 0.05, "Sm": 0.0}, "lowest_empty_state_shares": {"O": 0.42, "Si": 0.0, "Hf": 0.55, "Sm": 0.03}, "threshold_shift_V": -0.593, "largest_force_left_eV_per_angstrom": 0.308, "dopants": {"Sm": {"effective_coordination_number": 5.81, "oxygen_bond_angstrom": 2.355, "share_of_its_oxygens_on_Si": 0.3, "share_of_its_oxygens_on_Hf": 0.73}}, "Si_O_Si_bridges": 43, "oxygens_on_one_Si": 10, "O_O_bonds": 0}, "structure_from_the_learned_potentials": {"cell_angstrom": [10.5, 10.5, 29.0], "elements": "O Si O O O O O O Si Si O O O Si O O O Si O O Si O O O Si Si O Si Si Si Si O O O O O O Si Si O Si O Si O O O O O Si Si O O O Si O O O Si O O Si O Si O O Si Si O O O O O Hf O O O Hf O O O O O O O O O Hf O Hf O O O O O O O Hf O O O O O Hf O Hf O O O Hf O Hf Hf Hf O O O Hf O Hf Hf O O O Hf Hf O Hf O Hf O O Hf O O O Hf O Hf Hf Hf O Hf O O Sm O O Sm O O O Sm O Sm O O Sm O O Sm Sm O O Sm", "tags": "11000011000111110101000110110001100010001001010111000100100101010110100021211122221122221212212211122111121222221212111121122122212211111212211111111111111111111111", "positions_angstrom": [[8.988, 5.306, 12.576], [0.796, 1.125, 9.256], [7.84, 9.416, 5.656], [8.157, 5.403, 7.446], [1.144, 0.239, 5.903], [3.814, 4.537, 5.644], [6.562, 9.111, 10.553], [6.402, 0.966, 9.778], [5.002, 1.686, 6.179], [2.759, 5.348, 6.606], [5.724, 2.92, 5.433], [3.548, 0.197, 11.914], [4.211, 9.803, 9.576], [3.001, 9.871, 10.653], [0.455, 6.512, 11.175], [7.16, 6.246, 14.206], [7.448, 3.324, 8.954], [10.034, 5.207, 11.334], [1.737, 1.59, 8.025], [5.506, 8.818, 13.006], [8.158, 5.497, 5.818], [0.932, 2.723, 5.705], [3.029, 6.828, 6.025], [9.326, 4.872, 9.896], [9.511, 9.067, 13.519], [9.995, 9.21, 8.709], [10.096, 8.676, 10.224], [0.406, 2.582, 11.927], [6.322, 9.556, 6.222], [4.019, 7.942, 6.64], [8.679, 4.283, 8.496], [5.276, 5.76, 9.994], [1.476, 2.139, 13.084], [1.177, 5.092, 6.505], [6.14, 9.698, 7.84], [0.122, 8.522, 5.66], [0.688, 4.204, 11.93], [4.744, 5.787, 8.502], [5.435, 4.437, 5.887], [9.903, 0.354, 8.758], [7.548, 4.978, 13.279], [5.652, 0.36, 5.562], [0.051, 3.935, 6.283], [6.578, 4.805, 11.985], [9.838, 3.474, 7.678], [5.19, 3.198, 10.231], [8.956, 8.503, 7.696], [1.696, 0.095, 10.091], [0.74, 8.074, 11.221], [6.117, 2.406, 9.119], [4.578, 7.365, 8.077], [5.369, 8.294, 5.809], [9.338, 4.465, 5.329], [6.698, 9.472, 12.143], [8.583, 6.984, 5.418], [2.973, 9.179, 6.55], [0.568, 2.29, 10.326], [1.333, 9.26, 6.507], [5.412, 1.902, 7.724], [4.054, 4.885, 12.16], [9.041, 8.372, 6.074], [8.204, 9.036, 12.583], [1.845, 1.586, 6.406], [9.801, 0.035, 14.086], [5.596, 4.886, 7.45], [5.227, 4.573, 11.123], [5.819, 9.997, 9.398], [3.397, 1.702, 5.996], [2.324, 8.397, 11.0], [3.217, 5.222, 8.189], [0.969, 8.95, 8.064], [6.674, 5.241, 5.189], [6.337, 7.487, 23.385], [4.727, 4.252, 17.656], [10.294, 5.748, 23.758], [9.475, 8.015, 17.768], [0.162, 9.76, 17.679], [3.785, 2.226, 20.113], [2.235, 9.245, 23.806], [5.04, 9.236, 23.755], [2.554, 3.989, 21.982], [10.334, 4.0, 21.795], [3.61, 9.208, 20.205], [1.136, 6.206, 19.218], [2.236, 5.739, 23.8], [7.81, 0.49, 21.994], [6.336, 0.488, 23.382], [7.482, 9.241, 23.811], [8.257, 4.081, 19.339], [10.341, 0.491, 21.798], [8.851, 0.436, 17.902], [10.286, 2.252, 23.749], [2.56, 0.49, 21.99], [4.691, 7.533, 18.545], [5.091, 7.481, 21.797], [7.812, 7.494, 22.001], [4.674, 0.399, 19.604], [6.555, 0.576, 12.55], [5.959, 0.787, 15.251], [5.083, 3.986, 21.789], [2.23, 2.244, 23.8], [0.759, 1.179, 17.29], [4.771, 3.956, 19.64], [8.916, 9.163, 20.174], [4.657, 0.832, 13.395], [10.342, 7.506, 21.806], [4.132, 0.165, 17.707], [7.806, 3.996, 21.988], [3.674, 5.738, 22.272], [7.477, 2.241, 23.8], [8.924, 5.744, 22.285], [1.086, 3.993, 23.378], [4.817, 6.277, 16.915], [5.089, 0.483, 21.794], [6.256, 1.723, 19.361], [5.039, 5.732, 23.75], [2.869, 7.435, 19.33], [8.775, 2.292, 20.097], [10.152, 7.475, 19.638], [4.734, 9.906, 16.062], [5.035, 2.239, 23.747], [2.713, 6.537, 17.242], [8.827, 5.975, 20.034], [1.092, 7.494, 23.388], [1.087, 0.493, 23.383], [3.699, 5.635, 20.118], [3.676, 9.24, 22.277], [7.482, 5.737, 23.809], [8.92, 2.245, 22.275], [10.206, 3.976, 18.214], [10.292, 9.252, 23.769], [3.67, 2.24, 22.271], [4.344, 2.643, 14.043], [1.11, 9.408, 16.011], [6.337, 9.609, 19.511], [9.547, 2.304, 17.248], [4.826, 5.153, 15.184], [6.332, 3.988, 23.377], [7.834, 0.456, 19.652], [8.928, 9.244, 22.289], [2.561, 7.492, 21.993], [1.257, 5.005, 17.302], [1.929, 3.773, 15.906], [6.501, 4.945, 19.718], [6.556, 7.357, 19.669], [9.376, 2.276, 12.24], [7.751, 3.371, 17.501], [4.834, 6.776, 13.634], [0.4, 8.589, 12.749], [0.064, 5.952, 16.097], [4.841, 7.934, 15.659], [2.678, 4.169, 13.79], [3.385, 0.009, 14.779], [1.162, 1.044, 15.059], [6.791, 6.562, 17.456], [2.667, 6.424, 13.956], [5.695, 3.257, 15.812], [1.208, 8.819, 19.076], [9.459, 8.012, 14.718], [8.232, 1.607, 13.797], [8.465, 6.712, 16.107], [9.7, 2.284, 15.352], [7.362, 3.642, 14.228], [1.204, 7.486, 15.008]]}, "structure_after_r2SCAN": {"cell_angstrom": [10.5, 10.5, 29.0], "elements": "O Si O O O O O O Si Si O O O Si O O O Si O O Si O O O Si Si O Si Si Si Si O O O O O O Si Si O Si O Si O O O O O Si Si O O O Si O O O Si O O Si O Si O O Si Si O O O O O Hf O O O Hf O O O O O O O O O Hf O Hf O O O O O O O Hf O O O O O Hf O Hf O O O Hf O Hf Hf Hf O O O Hf O Hf Hf O O O Hf Hf O Hf O Hf O O Hf O O O Hf O Hf Hf Hf O Hf O O Sm O O Sm O O O Sm O Sm O O Sm O O Sm Sm O O Sm", "tags": "11000011000111110101000110110001100010001001010111000100100101010110100021211122221122221212212211122111121222221212111121122122212211111212211111111111111111111111", "positions_angstrom": [[8.794, 5.337, 12.479], [0.781, 1.129, 9.234], [7.84, 9.416, 5.656], [8.157, 5.403, 7.446], [1.144, 0.239, 5.903], [3.814, 4.537, 5.644], [6.388, 9.038, 10.53], [6.394, 0.933, 9.774], [5.002, 1.686, 6.179], [2.759, 5.348, 6.606], [5.724, 2.92, 5.433], [3.467, 0.128, 11.84], [4.116, 9.81, 9.486], [2.919, 9.82, 10.588], [0.409, 6.458, 11.187], [6.672, 6.219, 13.709], [7.448, 3.324, 8.954], [9.942, 5.192, 11.336], [1.737, 1.59, 8.025], [5.329, 8.789, 12.993], [8.158, 5.497, 5.818], [0.932, 2.723, 5.705], [3.029, 6.828, 6.025], [9.304, 4.881, 9.873], [9.308, 8.92, 13.506], [9.995, 9.21, 8.709], [10.058, 8.634, 10.206], [0.244, 2.495, 11.85], [6.322, 9.556, 6.222], [4.019, 7.942, 6.64], [8.679, 4.283, 8.496], [5.288, 5.706, 9.999], [1.195, 1.939, 13.036], [1.177, 5.092, 6.505], [6.14, 9.698, 7.84], [0.122, 8.522, 5.66], [0.506, 4.124, 11.979], [4.744, 5.787, 8.502], [5.435, 4.437, 5.887], [9.903, 0.354, 8.758], [7.324, 4.896, 13.058], [5.652, 0.36, 5.562], [0.051, 3.935, 6.283], [6.553, 4.236, 11.802], [9.838, 3.474, 7.678], [5.023, 3.13, 10.023], [8.956, 8.503, 7.696], [1.61, 0.057, 10.075], [0.654, 8.031, 11.25], [6.126, 2.373, 9.093], [4.578, 7.365, 8.077], [5.369, 8.294, 5.809], [9.338, 4.465, 5.329], [6.564, 9.367, 12.119], [8.583, 6.984, 5.418], [2.973, 9.179, 6.55], [0.574, 2.323, 10.266], [1.333, 9.26, 6.507], [5.412, 1.902, 7.724], [3.991, 4.743, 12.036], [9.041, 8.372, 6.074], [8.055, 8.871, 12.487], [1.845, 1.586, 6.406], [9.52, -0.113, 14.11], [5.596, 4.886, 7.45], [5.154, 4.407, 11.007], [5.74, 9.989, 9.378], [3.397, 1.702, 5.996], [2.248, 8.356, 11.01], [3.217, 5.222, 8.189], [0.969, 8.95, 8.064], [6.674, 5.241, 5.189], [5.509, 6.975, 23.088], [4.079, 3.887, 17.411], [9.466, 5.237, 23.461], [8.889, 7.578, 17.512], [-0.436, 9.379, 17.571], [2.908, 1.787, 19.834], [1.408, 8.733, 23.508], [4.212, 8.724, 23.457], [1.726, 3.478, 21.684], [9.507, 3.489, 21.498], [2.895, 8.751, 19.905], [0.432, 5.73, 18.96], [1.408, 5.227, 23.502], [6.982, -0.021, 21.697], [5.508, -0.024, 23.084], [6.654, 8.729, 23.514], [7.535, 3.626, 19.184], [9.513, -0.02, 21.501], [8.165, -0.045, 17.666], [9.458, 1.74, 23.452], [1.732, -0.022, 21.693], [4.007, 7.026, 18.367], [4.263, 6.97, 21.499], [6.985, 6.983, 21.703], [3.794, 0.016, 19.303], [6.421, 0.452, 12.558], [5.564, 0.463, 15.397], [4.255, 3.475, 21.491], [1.402, 1.732, 23.503], [0.163, 0.808, 17.484], [4.092, 3.419, 19.362], [7.882, 8.618, 19.867], [4.495, 0.473, 13.444], [9.515, 6.994, 21.508], [3.152, -0.013, 17.447], [6.979, 3.484, 21.691], [2.846, 5.227, 21.974], [6.649, 1.729, 23.503], [8.097, 5.233, 21.987], [0.258, 3.481, 23.081], [4.202, 5.911, 16.678], [4.261, -0.029, 21.496], [5.402, 1.406, 19.225], [4.211, 5.22, 23.453], [2.186, 6.92, 19.118], [8.023, 1.75, 19.794], [9.463, 6.972, 19.353], [4.308, 9.611, 16.157], [4.207, 1.728, 23.45], [2.038, 6.106, 17.018], [8.095, 5.514, 19.78], [0.264, 6.983, 23.091], [0.259, -0.018, 23.086], [2.921, 5.093, 19.838], [2.848, 8.728, 21.98], [6.654, 5.226, 23.512], [8.092, 1.733, 21.978], [9.548, 3.587, 18.116], [9.464, 8.741, 23.472], [2.842, 1.729, 21.973], [4.205, 2.344, 13.889], [0.719, 9.151, 16.058], [5.467, 9.336, 18.626], [8.972, 1.859, 17.261], [4.406, 4.901, 14.932], [5.504, 3.477, 23.079], [6.999, -0.021, 19.288], [8.101, 8.733, 21.992], [1.733, 6.98, 21.696], [0.656, 4.467, 17.139], [1.564, 3.233, 15.852], [5.779, 4.502, 19.474], [5.973, 6.978, 19.365], [9.187, 2.209, 11.997], [7.12, 2.911, 17.361], [4.387, 6.725, 13.385], [0.236, 8.529, 12.753], [-0.42, 5.425, 15.872], [4.192, 7.662, 15.57], [2.488, 3.91, 13.656], [3.106, -0.343, 14.699], [0.992, 0.907, 15.223], [6.182, 6.118, 17.15], [2.238, 6.161, 13.74], [5.395, 2.99, 15.745], [0.471, 8.353, 19.013], [9.156, 7.77, 14.622], [8.077, 1.624, 13.665], [7.959, 6.238, 15.755], [9.391, 2.098, 15.44], [7.335, 3.804, 14.29], [0.894, 7.139, 15.088]]}, "notes_on_the_results": {"known_limit": "Where our DFT code holds a lanthanide's 4f shell in the core, it uses pslibrary's PAW files with an added f projector. That projector was set by agreement with VASP, so a repeat in VASP isn't wholly independent. "}, "run_times": ["melt and quench of 2 cells with the learned potential PET-MAD, 64 runs (164 atoms): 2,172 to 5,386 s each on 4 vCPUs (AMD EPYC, Intel Xeon).", "r²SCAN relaxation in our DFT code, 128 runs (164 atoms): 154 to 1,190 s each on 16 vCPUs (AMD EPYC, Intel Xeon).", "HSE06 single point in our DFT code, 4 runs (164 atoms): 457 to 624 s each on 16 vCPUs (AMD EPYC)."]}